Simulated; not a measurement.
{"formula": "Y3Os4Ge13", "space_group": "Pm-3n", "property": "relaxed structure and formation energy", "method": {"name": "r²SCAN", "program": "dft", "known_error": "On alloys and other crystals with few anions or none in our tests, it missed measured formation enthalpies by 0.05 eV per atom and volumes by 1.5% on average. Its competing phases and elements may have used any of our builds. Put on one zero, their energies agreed within 0.13 meV per atom in nine of ten, but about one magnetic run in fifty ended in another state."}, "notes": ["A learned potential took the relaxation's first steps, and DFT finished it. No distortion of lower symmetry was looked for, except any that an order of spins or orbitals brings, so the crystal may be unstable against one.", "The values with spin–orbit coupling rest on a further run, with no atom moved. All the others leave it out.", "The hull is built from a list of measured and predicted phases of these elements, in the same method. Most of those were relaxed by a learned potential and then loosely by DFT, which in a few left the potential's cell as it was.", "In our tests the cohesive energies of 22 transition metals missed by 0.4 eV per atom on average, and a compound carries its elements' errors in proportion.", "The states at the Fermi level are averaged over about 0.1 eV.", "A label such as Ge1 counts that element's sites, in the structure's order.", "The formation energy is relative to hcp Y (ferromagnetic in r²SCAN, unlike the real metal; the moments lower that metal by about 40 meV per Y atom), hcp Os and diamond Ge.", "Our list of phases has no other structure of this formula, so none was compared."], "structure": {"cell": {"a": 9.03}, "sites": [["Y", "6c", 0.25, 0, 0.5], ["Os", "8e", 0.25, 0.25, 0.25], ["Ge", "2a", 0, 0, 0], ["Ge", "24k", 0, 0.1439, 0.2944]], "relaxed_in": "r²SCAN", "before_relaxation": {"source": "a calculated one from the Materials Project", "space_group": "Pm-3n", "cell": {"a": 9.028}, "sites": [["Y", "6c", 0.25, 0, 0.5], ["Os", "8e", 0.25, 0.25, 0.25], ["Ge", "2a", 0, 0, 0], ["Ge", "24k", 0, 0.1436, 0.2944]]}}, "values": {"formation_energy_eV_per_atom": -0.332, "energy_above_hull_meV_per_atom": 37, "cohesive_energy_eV_per_atom": 5.1, "band_gap_eV": 0.0, "states_at_fermi_level_per_eV_per_atom": 0.32, "unenhanced_sommerfeld_coefficient_mJ_per_K2_per_mol_of_atoms": 0.75, "density_g_per_cm3": 8.9, "volume_Å3_per_atom": 18.41, "magnetic_order": "none", "formation_energy_with_spin_orbit_eV_per_atom": -0.325, "band_gap_with_spin_orbit_eV": 0.0, "states_at_fermi_level_with_spin_orbit_per_eV_per_atom": 0.33, "dimensions_of_bonding": 3, "is_polar": false, "nearest_neighbours_Å": {"Os–Ge": 2.49, "Ge–Ge": 2.6, "Y–Os": 3.19}, "neighbours": {"Y": "4 Os at 3.19 Å and 12 Ge (8 at 3.20 and 4 at 3.24 Å)", "Os": "6 Ge at 2.49 Å and 3 Y at 3.19 Å", "Ge1": "12 Ge at 2.96 Å [icosahedron]", "Ge2": "2 Os at 2.49 Å, 8 Ge (1 at 2.60 and 7 at 2.96 to 3.26 Å) and 3 Y (2 at 3.20 and 1 at 3.24 Å)"}, "lowest_mixture_of_other_formulas": [{"formula": "Y2Os3Ge5", "space_group": "C2/c", "share_of_atoms": 0.667, "formation_energy_eV_per_atom": -0.503, "structure_is_from": "our own calculations"}, {"formula": "Ge", "share_of_atoms": 0.289}, {"formula": "Y3Ge5", "space_group": "Fdd2", "share_of_atoms": 0.044, "formation_energy_eV_per_atom": -0.774, "structure_is_from": "the Materials Project"}], "energy_above_that_mixture_meV_per_atom": 37}, "measured": ["Measured: band gap 0 eV (Pr3Rh4Sn13 type, cP40, a metal, no gap)."], "notes_on_the_results": {"notes": ["The relaxed crystal is itself among the listed phases, one from the Materials Project, and the Materials Project or the COD lists a sample in its space group.", "No lower state came from starting with parallel spins."]}, "run_times": {"relaxation_and_ground_state": ["The learned potential PET-MAD, first guess at the structure, which DFT may not use (40 atoms): 10 s on 4 vCPUs (AMD EPYC).", "r²SCAN single point, 3 runs (40 atoms, spin-polarised): from 14 s to 22 s (both of those: 54 k-points, light settings) on 16 vCPUs, summing to 57 s.", "r²SCAN single point (40 atoms, 54 k-points, light settings): 31 s on 4 vCPUs (Intel Xeon).", "r²SCAN relaxation, 2 runs (40 atoms): 32 s (128 k-points, 2 steps) and 35 s (54 k-points, 6 steps) on 16 vCPUs (Intel Xeon).", "r²SCAN single point with band energies (40 atoms, 54 k-points, bands at 36 k-points): 36 s on 16 vCPUs (Intel Xeon).", "r²SCAN single point with density of states (40 atoms, 32 k-points, 256-point k-mesh for the density of states): 35 s on 16 vCPUs (Intel Xeon).", "r²SCAN+SOC single point with density of states (40 atoms, 32 k-points, 256-point k-mesh for the density of states): 53 s on 16 vCPUs (AMD EPYC).", "Together these used 69 vCPU-minutes."]}}